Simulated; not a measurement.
{"formula": "Ga7BN8", "space_group": "Cm", "property": "core-level binding energy in X-ray photoemission", "of": {"line": "B 1s"}, "method": {"name": "HSE06 without the valence electrons' spin–orbit coupling, with a core electron taken out of one atom in a supercell of 64 atoms, and the valence electrons relaxed (ΔSCF)", "program": "dft", "known_error": "In our tests without moments, this calculation in HSE06 missed 25 measured lines of B to Ti by 0.45 eV on average, mostly on the low side."}, "notes": ["The hole leaves the supercell charged. The DFT code adds 0.43 eV for its periodic images, with the electrons' permittivity of 5.4 to 5.5 that it gives in r²SCAN.", "Counted from the valence band's top, an energy tells as much of that top as of the atom's charge, and a spectrum that is counted from the Fermi level would lie higher.", "The energies are the calculation's own, with no measured line to set their scale. In the supercell, the DFT code's search for a lower state of the electrons was off. Satellites, vibrations and surfaces are left out.", "The remaining notes are on the crystal's structure and ground state.", "The gap in r²SCAN is typically 20 to 30% too narrow, by our tests."], "values": {"binding_energy_from_the_valence_band_top_eV": 189.04, "counted_from": "the valence band's top"}, "structure": {"cell": {"a": 10.127, "b": 6.215, "c": 7.377, "beta": 133.1}, "sites": [["Ga", "2a", 0, 0, 0], ["Ga", "2a", 0.0972, 0, 0.6761], ["Ga", "2a", 0.5184, 0, 0.0025], ["Ga", "4b", 0.2661, 0.2506, 0.5136], ["Ga", "4b", 0.3446, 0.2446, 0.1737], ["B", "2a", 0.5934, 0, 0.6744], ["N", "2a", 0.3287, 0, 0.0038], ["N", "2a", 0.4301, 0, 0.6711], ["N", "2a", 0.792, 0, 0.9683], ["N", "2a", 0.9101, 0, 0.6752], ["N", "4b", 0.0777, 0.2775, 0.5267], ["N", "4b", 0.1548, 0.2452, 0.1754]], "relaxed_in": "r²SCAN", "starting_structure": "an ordered model of a disordered alloy, made by putting other elements into a structure from the Materials Project or the Crystallography Open Database and relaxing it with the learned potential PET-OMat"}, "ground_state": {"method": "r²SCAN", "program": "dft", "energy_above_hull_meV_per_atom": 136, "magnetic_order": "none"}, "notes_on_the_results": {"notes": ["The same calculation in plain r²SCAN gives 189.94 eV. Part of that difference is the core's own, and alike in all of the element's crystals."]}, "run_times": {"this_property": ["HSE06 single point (16 atoms, 32 k-points): 24 s on 16 vCPUs (AMD EPYC).", "r²SCAN DFPT permittivity and Born charges with their ground state (16 atoms, 108 k-points, further k-points of its own for the field's response): 20 s on 16 vCPUs (AMD EPYC).", "pydefect, image-charge correction: 2 s on 4 vCPUs (AMD EPYC).", "HSE06 ΔSCF core-level binding energy from a ground state and a spin-polarised core-hole run (64 atoms, 8 k-points): 16 min on 16 vCPUs (AMD EPYC).", "r²SCAN single point (16 atoms, 32 k-points): 6 s on 4 vCPUs (AMD EPYC).", "r²SCAN ΔSCF core-level binding energy from a ground state and a spin-polarised core-hole run (64 atoms, 8 k-points): 79 s on 16 vCPUs (AMD EPYC).", "Together these used 4.8 vCPU-hours."]}}